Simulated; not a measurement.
{"formula": "Ba2Zr2O5", "space_group": "Imma", "property": "optical response and colour of a metal", "method": {"name": "r²SCAN", "program": "dft", "known_error": "In our tests on 21 metals, its reflectance near 633 nm missed the measured one by 4 percentage points in the median, but by 19 to 28 in copper, TiN and AuAl₂, and in an earlier test by 38 in VN."}, "notes": ["The spectrum is that of independent particles, without local fields or spin–orbit coupling. The free electrons' damping isn't calculated, but taken as 0.1 eV. The transitions between bands are smeared by 0.1 eV, and their lifetimes, which would smooth peaks and dips, are left out.", "A reflectance is a flat surface's at normal incidence, and the colour is that of its mirror reflection in daylight. They and ε are means over polarisations. The film is free-standing and has that mean ε, and the sunlight is AM1.5G. The sphere is far smaller than the wavelength, and a value for a range is a mean over photon energy. The dip is the lowest clear local minimum from 390 to 750 nm, and its place is only rough."], "caution": "Some of these results are doubtful; see the notes after them.", "structure": {"cell": {"a": 5.988, "b": 16.837, "c": 5.939}, "sites": [["Ba", "8h", 0, 0.1221, 0.5003], ["Zr", "4a", 0, 0, 0], ["Zr", "4e", 0, 0.25, 0.0104], ["O", "4c", 0.25, 0.25, 0.25], ["O", "8g", 0.25, 0, 0.25], ["O", "8h", 0, 0.126, 0.9953]], "relaxed_in": "r²SCAN", "starting_structure": "a calculated one from the Open Quantum Materials Database"}, "values": {"unscreened_plasma_energy_of_free_electrons_eV": null, "polarisation_of_plasmon_and_onset": "none, as they are those of the mean ε", "lowest_plasmon_eV": null, "interband_onset_eV": null, "reflectance_percent": {"450 nm": 15, "550 nm": 14, "633 nm": 15, "650 nm": 17}, "permittivity_at_633_nm": {"ε1": 3.8, "ε2": 2.4}, "dip_in_reflectance": {"wavelength_nm": 600, "reflectance_percent": 13}, "interband_ε2": {"0.5 eV": 12, "0.75 eV": 5.8, "1 eV": 3.7, "1.25 eV": 2.4, "1.5 eV": 1.4, "2 eV": 2.0, "3 eV": 1.5, "5 eV": 3.1}, "colour_CIELAB": {"L*": 44, "a*": 1, "b*": -3, "C*": 3}, "sunlight_absorbed_by_an_opaque_piece_percent": 82, "daylight_through_a_10_nm_film_percent": 82, "width_of_hyperbolic_range_eV": 0.0, "absorption_of_a_small_sphere_in_water_um2_per_um3": {"400 to 700 nm": 5.6, "700 to 1350 nm": 6.0}, "mean_interband_ε2_from_800_to_2500_nm": 4.4}, "ground_state": {"method": "r²SCAN", "program": "dft", "energy_above_hull_meV_per_atom": 102, "magnetic_order": "none"}, "notes_on_the_results": {"notes": ["In this method it is a semimetal, whose few free carriers depend on how the Fermi level is smeared. Their plasma energy comes out about 0.4 eV (0.4 along a, 0.1 along b and 0.6 along c), which is too rough to count as a value, and the plasmon gets none either.", "Up to 8 eV, the mean ε₂ of the transitions between bands has local peaks of 2.7 at 1.8 eV, 3.6 at 3.3 eV and 5.0 at 6.0 eV. It is already over 1 at 0.3 eV, the lowest energy that is looked at, so no onset is given. But it falls under 1 higher up. Counting only energies below 5 eV, it stays there longest from 2.69 eV, and that stretch ends at 2.91 eV.", "At 633 nm, depending on the polarisation, it reflects 16% along a, 17% along b and 13% along c, a contrast of 4 points.", "Between 0.5 and 5 eV, a small sphere of it in water absorbs with its most prominent peak at 3.68 eV, where its cross-section for each volume is 17 μm² per μm³ and ε is 2.8 + 3.5i for the polarisation that absorbs most. The sphere's plasmon needs ε₁ near −3.5 and a small ε₂.", "From 0.3 eV, the lowest energy that is looked at, to 0.96 eV, ε₁ is negative for one polarisation and positive for another. But to count as hyperbolic it has to be larger in size than ε₂ in both, and no such range is 0.05 eV wide. Within that stretch it comes nearest at 0.64 eV, where ε is −2.8 + 12i along a, 6.6 + 4.7i along b and 1.8 + 5.8i along c.", "The remaining notes are on the crystal's structure and ground state.", "The ground state's bands, in r²SCAN, touch or overlap only slightly, and that functional can close a real gap."]}, "run_times": {"this_property": ["r²SCAN single point with independent-particle optics (18 atoms, 200 k-points, 100-point k-mesh for the optics, 203 bands, k·p interpolation between the k-points): 45 s on 16 vCPUs (AMD EPYC)."]}}